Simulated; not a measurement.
{"capacitor": "A film of wurtzite Al₀.₆₇Sc₀.₃₃N (0001), 8 cation planes thick, at the polar bulk's lattice, between Ti-ended TiN(111) electrodes, polarised upwards, with one added N atom in the bottom electrode", "model": "It's a periodic stack at 0 K, which starts as one domain with abrupt, coherent interfaces, though the search may move their outermost anions. One slab of the electrode joins the film's top to the next image's bottom, which shorts the capacitor. The cell's area is 55.3 Å², each plane has 6 of the film's cations, and the electrodes are strained onto it. The alloy is one ordered arrangement, with the same composition in every layer, and its rarer cations in zigzag chains of neighbours across the film, so its gap can differ from a random alloy's. Unless a change is named, the film starts stoichiometric, in whole bilayers. Polarisation is counted from the flat, layered form's, so it points to the metal-polar face.", "method": "Plane-wave PAW DFT in VASP 6.6.1 at 520 eV, with 3 irreducible k-points, Gaussian smearing of 0.15 eV and no spin. For each face the learned potential PET-MAD proposed structures, from a basin-hopping search of the registry and the outermost atoms' places, at one orientation of the electrode. Where it found several low ones, they were ranked by three DFT steps each, in a film of 6 cation planes whose middle was held as in the bulk. The whole stack's atoms and its third cell vector were then relaxed in r²SCAN+rVV10, with PET-MAD proposing the steps. Every other method is a single point on that structure. In that relaxed stack PET-MAD tried 24 places for the atom. After three DFT steps its best starts had 0.00 eV (where the defect left its sort of site) and 0.15 eV (where the defect left its sort of site) over the one that was relaxed in r²SCAN+rVV10, as a neutral cell. The defect repeats every 55 Å² (1.8×10¹⁴ cm⁻²), with its nearest image 5.6 Å away. A defect can trade electrons with the electrodes, and a charged one is then a sheet of charge, which can cost more than a dilute one would. The N comes from N₂ at 0 K, with no zero-point energy or correction of the molecule's binding. Where atoms took each other's sites, the defect is given where it ended. The bands' shifts are those of the electrostatic potential at the cations. A barrier is the distance from the Fermi level to the film's band edge, extrapolated to its outermost cations along the straight line of the electrostatic potential at its middle's atoms, whose slope is the field. In a polar (001) fluorite that line is fitted with a tail from each face, which falls to 31% a plane, so its field is the one that the middle would have without the faces' distortions. r²SCAN+rVV10's edges are those of a crystal that repeats the film's middle, on a Γ-centred mesh and without spin–orbit coupling. A layer's offset is null where it lacks a fifth or more of the bulk's anions.", "known_errors": "These energies have no measured values to be checked against. Faces of nearly the same energy can have very different barriers, and the search can miss a lower one. Between HfO₂, Hf₀.₅Zr₀.₅O₂ and ZrO₂ on one electrode, beyond the usual shift between those films, 30% of the barriers differed by over 0.25 eV (14% of their mean), and the worst by 2.5 eV, which can reverse the change on switching. So such a difference may come from the face that was found, and not from the film or electrode.", "numerical_checks": "The relaxation took 6 DFT points, and left a largest force of 0.009 eV/Å. A single point with spin ended with no moment over 0.05 µB.", "doubts": ["The electrode is strained by up to 5.6%.", "Some of these results are doubtful; see the notes after them."], "the_film's_bulk": {"lattice": "stress-free", "atoms_in_its_cell": 12, "that_cell's_r²SCAN+rVV10_edges_A": [5.636, 5.657, 4.96], "angles_deg": [90.0, 90.0, 119.9], "gaps_eV": {"r²SCAN+rVV10": 3.28, "PBEsol": 2.8, "LDA": 2.75, "RPBE": 2.94, "TASK": 3.93, "HSE06": 4.2}, "the_polar_phase's_r²SCAN+rVV10_polarisation_across_the_film_uC_per_cm2": 106.3, "its_PBEsol_optical_permittivity": 5.7}, "the_electrodes": {"crystal": "rock-salt TiN", "face": "Ti-ended TiN(111)", "r²SCAN+rVV10_bulk_a_b_c_A": [4.222, 4.222, 4.222], "principal_strains_to_fit_the_film_percent": [-5.1, -5.6], "atomic_planes": 7, "atoms_in_its_first_plane": {"Ti": 8}}, "energy_to_make_it_eV": {"r²SCAN+rVV10": 5.12, "PBEsol": 5.07, "LDA": 4.84, "RPBE": 5.35, "the_methods_agree_in_sign": "yes", "PBEsol_on_a_finer_k-mesh": 5.1}, "without_the_defect": {"outcome": "It stays polar, with 106% of the bulk's polarisation across its middle.", "r²SCAN+rVV10_barriers_at_the_bottom_and_top_eV": {"for_electrons": [0.73, 1.78], "for_holes": [2.67, 1.62]}, "r²SCAN+rVV10_upward_field_MV_per_cm": 6.0}, "r²SCAN+rVV10_surroundings": {"the_moved_or_added_atom": {"height_above_the_bottom_cation_plane_A": -6.93, "its_nearest_atoms_A": "N 1.30; Ti 1.89; Ti 1.90; Ti 1.90; N 2.62; N 2.62; N 2.62; Ti 2.73", "Bader_charge_e": -0.98, "depth_past_the_electrode's_first_plane_of_metal_A": 4.46}, "electrons_that_the_electrode's_own_atoms_gain_at_the_bottom_and_top_by_Bader": [-0.49, -0.54], "cation_planes_from_the_bottom": {"height_A": [0.0, 2.47, 4.96, 7.46, 9.96, 12.46, 14.95, 17.46], "cations'_offset_above_their_layer's_anions_A": [0.63, 0.53, 0.53, 0.54, 0.54, 0.54, 0.53, 0.56], "that_offset_in_the_bulk_A": [0.5, 0.5, 0.5, 0.5, 0.5, 0.5, 0.5, 0.5], "states_at_the_Fermi_level_per_eV_and_cation": [0.061, 0.0068, 0.00075, 0.00011, 0.00021, 0.001, 0.007, 0.027], "cations'_mean_Bader_charge_e": [2.15, 2.23, 2.23, 2.23, 2.23, 2.23, 2.22, 1.74], "that_offset_without_the_defect_A": [0.63, 0.53, 0.53, 0.54, 0.54, 0.54, 0.53, 0.56], "the_defect's_shift_of_the_bands_against_the_Fermi_level_eV": [-0.01, 0.0, 0.0, 0.01, 0.01, 0.0, 0.0, 0.02]}}, "r²SCAN+rVV10_structure": {"formula": "Sc16N73Al32Ti32", "cell_A": [[5.636, 0.0, 0.0], [0.0, 9.81, 0.0], [0.2, -4.894, 30.171]], "only_these_atoms_are_printed": "those within 4.5 Å of the defect", "atoms_x_y_z_A": "Ti 4.60 4.85 -10.20; Ti 3.13 7.32 -10.20; Ti 0.33 7.37 -10.19; Ti 1.80 9.81 -10.17; Ti 1.75 4.83 -9.99; Ti 4.55 0.02 -9.94; N 3.18 5.65 -8.99; N 0.33 5.70 -8.97; N 1.77 8.17 -8.96; N 4.54 8.15 -8.95; N 0.37 0.85 -8.89; Ti 4.53 6.48 -7.81; Ti 1.81 6.50 -7.79; Ti 0.36 9.04 -7.76; Ti 3.17 4.06 -7.59; Ti 1.76 1.63 -7.59; Ti 4.57 1.64 -7.58; Ti 0.34 4.10 -7.58; Ti 3.16 8.95 -7.56; N 0.35 7.33 -6.93; N 1.74 9.75 -6.29; N 1.74 4.93 -6.29; N 4.59 4.94 -6.29; N 3.16 7.34 -6.28; N 4.59 9.76 -6.27; N 0.33 7.35 -5.63; Ti 3.16 5.74 -5.01; Ti 0.35 0.78 -4.98; Ti 0.33 5.64 -4.79; Ti 1.80 8.22 -4.78; Ti 4.51 8.20 -4.77; N 1.76 6.52 -3.65; N 0.34 9.04 -3.63; N 4.57 6.51 -3.60; Ti 0.36 7.42 -2.44"}, "notes_on_the_results": {"doubts": ["The moved or added atom left the layer that it was put in, so the energy is that of the place where it ended."]}, "run_times": ["r²SCAN+rVV10 relaxation of the film's bulk crystal in VASP (12 atoms): 1,844 s on 32 vCPUs (AMD EPYC).", "r²SCAN+rVV10, PBEsol, LDA, RPBE, TASK band edges of the film's bulk crystal in VASP (12 atoms): 82 s on 32 vCPUs (Intel Xeon).", "HSE06 band edges of the film's bulk crystal in VASP (12 atoms): 927 s on 32 vCPUs (AMD EPYC).", "r²SCAN+rVV10 Berry phases and PBEsol optical permittivity of the film's bulk crystal in VASP (12 atoms): 672 s on 32 vCPUs (AMD EPYC).", "r²SCAN+rVV10 relaxation of an electrode's bulk crystal in VASP (8 atoms): 752 s on 16 vCPUs (AMD EPYC).", "r²SCAN+rVV10 relaxation and single points of a molecule in VASP (2 atoms): 178 s on 16 vCPUs (AMD EPYC).", "search for an interface's structure with the learned potential PET-MAD, 2 runs (104 atoms): 495 to 572 s each on 32 vCPUs (AMD EPYC, Intel Xeon).", "first relaxation of a capacitor with the learned potential PET-MAD, 5 runs (128 to 152 atoms): 16 to 29 s each on 8 vCPUs (AMD EPYC).", "r²SCAN+rVV10 relaxation of a capacitor in VASP, with steps from PET-MAD, 8 runs (128 to 153 atoms): 1,398 to 3,799 s each on 32 vCPUs (AMD EPYC, Intel Xeon).", "search for a defect's site with the learned potential PET-MAD (152 atoms): 137 s on 32 vCPUs (Intel Xeon).", "r²SCAN+rVV10 single point of a capacitor in VASP, with Bader charges by critic2, 2 runs (152 to 153 atoms): 1,287 to 1,408 s each on 32 vCPUs (Intel Xeon).", "PBEsol, LDA, RPBE single points of a capacitor in VASP, 2 runs (152 to 153 atoms): 909 to 1,613 s each on 32 vCPUs (Intel Xeon).", "PBEsol single point of a capacitor in VASP, 2 runs (152 to 153 atoms): 927 to 941 s each on 32 vCPUs (Intel Xeon).", "r²SCAN+rVV10 single point of a capacitor with spin in VASP, 2 runs (152 to 153 atoms): 2,664 to 3,954 s each on 32 vCPUs (AMD EPYC).", "TASK single point of a capacitor in VASP (152 atoms): 976 s on 32 vCPUs (AMD EPYC).", "r²SCAN+rVV10 band edges and Berry phase of a crystal that repeats the film's middle in VASP (12 atoms): 92 s on 32 vCPUs (AMD EPYC)."]}